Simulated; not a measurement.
{"formula": "BiOBr", "space_group": "P4/nmm", "property": "relaxed structure and ground state", "method": {"name": "r²SCANh", "program": "dft", "in_general": "The crystal is relaxed with density functional theory in a plane-wave PAW code, using r²SCANh, a hybrid of r²SCAN with a tenth of exact exchange, with spin. DFT starts from a learned potential's guess (PET-MAD or PET-OMat) where that lies near the starting structure, and from the starting structure too where the guess goes far. A few collinear magnetic orders are tried wherever a moment survives, and the relaxation keeps the starting symmetry unless such an order lowers it. All this is at 0 K, for perfectly ordered crystals, without zero-point energy, spin–orbit coupling, a Hubbard U or long-range dispersion forces. Here r²SCAN relaxes each crystal first and searches its magnetic orders. r²SCANh then relaxes it again on a coarser k-mesh, and its energy is corrected to the usual mesh by the change that r²SCAN shows between the two. That leaves an error of about 2 meV per atom in an insulator, and up to 20 in a metal. Where both functionals give a crystal no moments and a gap of over 0.15 eV, and r²SCAN shows that the coarser mesh displaces its structure, that is corrected in the same way.", "caveats": ["Spin–orbit coupling, which is left out, may narrow this gap. In our tests on 266 insulators with bismuth, pooled over methods from PBE and r²SCAN to hybrids and G₀W₀, it took 0.45 eV off the gap in the median, and up to 1.7."]}, "structure": {"origin_choice": 2, "cell": {"a": 3.914, "c": 8.533}, "sites": [["Bi", "2c", 0.25, 0.25, 0.1454], ["O", "2a", 0.75, 0.25, 0], ["Br", "2c", 0.25, 0.25, 0.6695]], "relaxed_in": "r²SCANh", "starting_structure": "a measured one from the Crystallography Open Database", "before_relaxation": {"space_group": "P4/nmm", "origin_choice": 2, "cell": {"a": 3.916, "c": 8.077}, "sites": [["Bi", "2c", 0.25, 0.25, 0.154], ["O", "2a", 0.75, 0.25, 0], ["Br", "2c", 0.25, 0.25, 0.653]]}}, "values": {"volume_Å3_per_atom": 21.79, "density_g_per_cm3": 7.74, "formation_energy_eV_per_atom": -1.221, "band_gap_eV": 3.22, "least_direct_gap_eV": 3.49, "magnetic_order": "none"}, "measured": ["Measured at an unlisted temperature: a = 3.916 Å and c = 8.077 Å (Wyckoff, Crystal Structures, volume 1, 1963; COD 9009161). The relaxed volume is 5.5% larger. In the measured cell, the relaxed fractional coordinates put every atom within 0.14 Å of its measured place."], "notes_on_the_results": {"notes": ["Relaxed BiOBr: space group P4/nmm, 6 atoms in the primitive cell, 21.79 Å³ per atom, 7.74 g/cm³", "Neighbours: Bi has 4 O at 2.32 Å and 4 Br at 3.19 Å [BiO₄Br₄ square antiprism]. O has 4 Bi at 2.32 Å. Br has 4 Bi at 3.19 Å. The shortest Bi–Bi distance is 3.72 Å.", "The strongest bonds, judged by their lengths, form layers, and the shortest contact between those is Br–Br at 4.00 Å.", "Formation energy: −1.221 eV per atom, from rhombohedral Bi (space group R-3m), O₂ molecules and solid Br₂ (space group Cmce).", "Magnetism: no moments.", "r²SCAN had relaxed the crystal to 21.94 Å³ per atom.", "Band gap (r²SCANh): 3.22 eV, indirect, from a point near k = (0.39, 0, 0.44) to Z. The least direct gap is 3.49 eV, at Z. Spin–orbit coupling, which is left out, may narrow this gap. In our tests on 266 insulators with bismuth, pooled over methods from PBE and r²SCAN to hybrids and G₀W₀, it took 0.45 eV off the gap in the median, and up to 1.7. On this structure r²SCAN's gap is 2.64 eV, and its least direct gap is 2.89 eV. Here k is in the reciprocal axes of the conventional cell."]}, "run_times": {"this_calculation": ["r²SCAN single point, 3 runs (6 atoms): from 1 s (75 k-points) to 5 s (64 k-points, spin-polarised) on 4 vCPUs (AMD EPYC), summing to 9 s.", "r²SCAN relaxation, 2 runs (6 atoms): 10 s (294 k-points, 4 steps) and 12 s (64 k-points, 8 steps) on 4 vCPUs (AMD EPYC).", "r²SCANh relaxation (6 atoms, 75 k-points, 6 steps): 41 s on 16 vCPUs (AMD EPYC).", "r²SCAN single point with band energies, 3 runs (6 atoms, 64 k-points): from 2 s (bands at 25 k-points) to 6 s (bands at 65 k-points) on 4 vCPUs (AMD EPYC), summing to 10 s.", "r²SCANh single point with band energies (6 atoms, 64 k-points, bands at 2 k-points): 21 s on 16 vCPUs (Intel Xeon).", "Together these used 19 vCPU-minutes."]}}